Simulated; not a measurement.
{"formula": "C24H32N8O6S2", "space_group": "P-1", "property": "Bader charges", "method": {"name": "r²SCAN+rVV10, with Bader's analysis of the density", "program": "our DFT code", "known_error": "In our tests on over 100 crystals, our DFT code's and VASP's mean charges of an element differed by 0.01 e in the median, and by about 0.3 e at most, in perchlorates, where our DFT code's match a calculation with all the electrons."}, "notes": ["Sites are numbered by element in the order of the structure's list, and are given only where an element's atoms differ by 0.05 e or more.", "A Bader charge is not an oxidation state: in a salt it's usually smaller, and in an alloy it also counts how the atoms share the space.", "Our own script averages the atoms' charges, and gives any maximum of the density on a bond between two like atoms of a non-metal or metalloid to those atoms.", "The remaining notes are on the crystal's structure and ground state.", "In a crystal of molecules, the gap in r²SCAN+rVV10 was typically 35 to 45% narrower than by G₀W₀ in our tests."], "values": {"mean_charges_e": {"C": 0.19, "H": 0.18, "O": -1.21, "N": -1.16, "S": 3.17}, "charges_of_unlike_sites_e": {"C1": -0.03, "C2": -0.04, "C3": -0.02, "C4": -0.22, "C5": -0.04, "C6": 0.48, "C7": 0.0, "C8": 0.46, "C9": 0.29, "C10": 0.0, "C11": 0.29, "C12": 1.07, "H1": 0.09, "H2": 0.03, "H3": 0.05, "H4": 0.05, "H5": 0.06, "H6": 0.09, "H7": 0.11, "H8": 0.08, "H9": 0.08, "H10": 0.44, "H11": 0.09, "H12": 0.08, "H13": 0.08, "H14": 0.47, "H15": 0.53, "H16": 0.51, "O1": -1.41, "O2": -0.81, "O3": -1.41, "N1": -1.27, "N2": -1.57, "N3": -1.14, "N4": -0.64}, "mean_basin_volumes_Å3": {"C": 9.8, "H": 5.5, "O": 16.2, "N": 13.8, "S": 5.6}}, "structure": {"cell": {"a": 7.979, "b": 7.923, "c": 11.78, "alpha": 109.43, "beta": 93.87, "gamma": 102.34}, "sites": [["C", "2i", -0.0059, 0.0088, 0.1832], ["C", "2i", 0.0128, 0.1485, 0.6377], ["C", "2i", 0.1341, 0.8748, 0.3078], ["C", "2i", 0.1381, 0.9533, 0.2177], ["C", "2i", 0.1528, 0.014, 0.7622], ["C", "2i", 0.1597, 0.0934, 0.6711], ["C", "2i", 0.1623, 0.4257, 0.3994], ["C", "2i", 0.293, 0.5605, 0.5019], ["C", "2i", 0.3313, 0.418, 0.0227], ["C", "2i", 0.3482, 0.566, 0.6148], ["C", "2i", 0.351, 0.5005, 0.9238], ["C", "2i", 0.4765, 0.7371, 0.668], ["H", "2i", -0.0045, 0.0685, 0.1127], ["H", "2i", 0.0146, 0.208, 0.567], ["H", "2i", 0.0517, 0.481, 0.3845], ["H", "2i", 0.1143, 0.2986, 0.4166], ["H", "2i", 0.2191, 0.3904, 0.3154], ["H", "2i", 0.2182, 0.3005, -0.0044], ["H", "2i", 0.2465, 0.8338, 0.3356], ["H", "2i", 0.2647, 0.9724, 0.7904], ["H", "2i", 0.2432, 0.5609, 0.9125], ["H", "2i", 0.3005, 0.1425, 0.5407], ["H", "2i", 0.3073, 0.4628, 0.6548], ["H", "2i", 0.3204, 0.5215, 0.1085], ["H", "2i", 0.3573, 0.3958, 0.8372], ["H", "2i", 0.399, 0.0584, 0.634], ["H", "2i", 0.4713, 0.2929, 0.1147], ["H", "2i", 0.4961, 0.2455, 0.9653], ["O", "2i", 0.2747, 0.9712, 0.0264], ["O", "2i", 0.3789, 0.7135, 0.4846], ["O", "2i", 0.4219, 0.8608, 0.1686], ["N", "2i", 0.3074, 0.1248, 0.6218], ["N", "2i", 0.4358, 0.2004, 0.2163], ["N", "2i", 0.4861, 0.3505, 0.0435], ["N", "2i", 0.4984, 0.827, 0.5908], ["S", "2i", 0.326, 0.9914, 0.1519]], "relaxed_in": "r²SCAN+rVV10", "starting_structure": "a measured one from the Crystallography Open Database"}, "ground_state": {"method": "r²SCAN+rVV10", "program": "our DFT code", "energy_above_hull_meV_per_atom": 246, "magnetic_order": "none"}, "notes_on_the_results": {"notes": ["The basins leave out 7% of the cell, where the density is under 0.001 electrons per bohr³."]}, "run_times": {"this_property": ["Our DFT code, r²SCAN+rVV10 single point with Bader charges (72 atoms, 75 k-points): 73 s on 16 vCPUs (Intel Xeon)."]}}